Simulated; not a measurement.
{"formula": "Rb2Pt3USe6", "space_group": "Fmmm", "property": "electric field gradients and quadrupole couplings", "method": {"name": "r²SCAN+rVV10", "program": "dft", "known_error": "In our tests on 74 crystals, none a known magnet or with a U, 83 quadrupole couplings lay typically 10% from the measured ones, but small ones can be far off, and in four salts with nearly degenerate d orbitals Fe's Mössbauer splittings were mostly 1.6 to 3 times too large."}, "notes": ["The gradients are for atoms at rest. Vzz is the tensor's principal value of largest size. A coupling is the size of eQVzz/h, for the isotope's tabulated quadrupole moment Q (Stone, IAEA, INDC(NDS)-0833, 2021). A site's number counts its element's sites in the structure's order.", "Spin–orbit coupling is left out, which can move the gradients at and beside Pt and U. In our tests it moved some heavy elements' by next to nothing, and Bi's in Bi₂Se₃ by over half.", "The gradients are those of the magnetic state, whose order, uneven filling of the orbitals or slight distortion can give a site a gradient or an asymmetry that the structure's symmetry forbids. Where it makes a site's atoms differ, the largest is given. An NQR line leaves out the hyperfine field of that order, which would split it.", "The remaining notes are on the crystal's structure and ground state.", "A partly filled 5f shell has several states in r²SCAN, and a calculation can end in one that is up to 0.1 eV per atom above the lowest, with another gap and another ranking of the magnetic orders.", "The ground state's moments on uranium are the spins alone, without the orbital moments that spin–orbit coupling brings. The real moments on uranium, and their order, may be quite different, or they may vanish.", "r²SCAN puts the filled 5f levels of uranium too high and the empty ones too low, so the real gap may be much wider than r²SCAN's.", "r²SCAN+rVV10 can choose the wrong magnetic order, or give one to a crystal that really has none."], "caution": "Some of these results are doubtful; see the notes after them.", "structure": {"cell": {"a": 10.053, "b": 14.818, "c": 17.523}, "sites": [["Rb", "8f", 0.25, 0.25, 0.25], ["Rb", "8h", 0, 0.1755, 0], ["Pt", "8g", 0.3332, 0, 0], ["Pt", "16n", 0.1667, 0, 0.1617], ["U", "8i", 0, 0, 0.3318], ["Se", "16m", 0, 0.1146, 0.1988], ["Se", "32p", 0.1913, 0.1159, 0.4003]], "relaxed_in": "r²SCAN+rVV10", "starting_structure": "a measured one from the Crystallography Open Database"}, "values": {"sites": {"Rb1": {"Vzz_1e21_V_per_m2": 0.36, "asymmetry": 0.27, "Vzz_axis": "along a", "isotope": "87Rb", "quadrupole_coupling_size_MHz": 1.16, "highest_NQR_line_MHz": 0.587}, "Rb2": {"Vzz_1e21_V_per_m2": 3.19, "asymmetry": 0.12, "Vzz_axis": "along b", "isotope": "87Rb", "quadrupole_coupling_size_MHz": 10.3, "highest_NQR_line_MHz": 5.15}, "Pt1": {"Vzz_1e21_V_per_m2": null}, "Pt2": {"Vzz_1e21_V_per_m2": null}, "U": {"Vzz_1e21_V_per_m2": null}, "Se1": {"Vzz_1e21_V_per_m2": -24.6, "asymmetry": 0.18}, "Se2": {"Vzz_1e21_V_per_m2": -25.8, "asymmetry": 0.19}}}, "ground_state": {"method": "r²SCAN+rVV10", "program": "dft", "energy_above_hull_meV_per_atom": 0, "magnetic_order": "ferromagnetic", "kind_of_order_is_decided_in_this_method": false}, "notes_on_the_results": {"notes": ["In 10²¹ V/m², Vzz comes out as −4.39 (asymmetry 0.91) at Pt1 and −5.57 (asymmetry 0.84) at Pt2. That isn't given as a value, since it's what is left of large parts that cancel, on which our codes have disagreed.", "In 10²¹ V/m², Vzz comes out as +7.3 (asymmetry 0.10) at U. That isn't given as a value, since the f shell may be partly filled, and this calculation can't be relied on for which of its orbitals are filled.", "Where the asymmetry is near 1, Vzz's sign and axis say little.", "The remaining notes are on the crystal's structure and ground state.", "The magnetic order is undecided, since the lowest states are too close to rank with confidence.", "The gap depends on the order: in r²SCAN+rVV10 and on the same k-points, another state, with opposed spins and no net moment, has a gap that is 0.22 eV wider.", "The ground state's band edges weren't searched for again with spin–orbit coupling, so its gap with that may be too wide."]}, "run_times": {"this_property": ["r²SCAN+rVV10 single point with electric field gradients (24 atoms, 72 k-points, spin-polarised): 2.0 min on 16 vCPUs (AMD EPYC)."]}}